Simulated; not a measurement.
{"material": "amorphous Sn₂₉In₂₈Zr₂₅Ga₁₈ oxide", "nominal_atomic_percent": {"Ga": 6.5, "In": 10.11, "O": 63.9, "Sn": 10.47, "Zr": 9.03}, "how_its_cells_were_made": "The learned potential PET-MAD-S 1.6 cooled 6 melts of about 99 atoms (starting temperature 3700 to 4200 K) at 82 to 260 K/ps, with its pressure corrected to DFT's, to 45% of their starting temperature, and then to 300 K in a few ps. VASP, in r²SCAN+rVV10 without spin, then relaxed each glass's atoms and volume at 0 K. Springs kept the hot anions from pairing. So fast a quench leaves more disorder than a real glass has, and the composition may really crystallise or unmix.", "cell": "Number 3 of 6. One cell's values scatter about the glass's.", "atoms_in_the_cell": {"Ga": 7, "In": 11, "O": 65, "Sn": 10, "Zr": 9}, "structure": {"method": "A learned potential's quench, last relaxed in r²SCAN+rVV10 by our DFT code.", "cubic_cell_side_angstrom": 10.934, "positions_angstrom": {"Ga": [[7.29, 1.17, 2.66], [7.12, 9.28, 4.77], [9.9, 6.52, 6.28], [8.87, 3.56, 6.44], [7.98, 4.13, 3.5], [2.54, 1.29, 8.79], [2.35, 1.88, 2.69]], "In": [[10.45, 1.05, 5.26], [6.91, 5.86, 9.21], [4.33, 0.48, 6.24], [9.89, 9.58, 2.55], [1.55, 3.77, 10.9], [2.08, 6.58, 6.0], [6.76, 10.32, 10.64], [4.73, 1.81, 10.87], [4.61, 5.08, 0.2], [8.39, 8.42, 7.66], [0.93, 9.62, 7.36]], "O": [[6.65, 2.8, 3.32], [6.2, 0.97, 7.26], [6.33, 10.8, 3.91], [3.6, 3.34, 0.63], [10.84, 0.02, 1.1], [8.54, 1.79, 5.76], [0.63, 10.03, 9.64], [8.21, 7.12, 5.91], [1.07, 2.31, 1.27], [3.31, 0.1, 4.48], [10.35, 0.14, 7.15], [4.12, 6.55, 1.78], [0.02, 4.67, 9.81], [1.92, 4.44, 6.02], [6.57, 1.41, 9.89], [2.99, 0.53, 10.45], [7.79, 4.54, 5.3], [6.29, 6.66, 0.21], [6.2, 7.59, 4.3], [9.71, 5.01, 7.39], [7.88, 2.91, 8.01], [8.37, 4.79, 10.51], [4.25, 6.92, 6.06], [2.47, 5.65, 0.07], [4.12, 2.26, 8.8], [4.72, 2.58, 5.91], [5.99, 3.94, 9.92], [0.8, 5.1, 2.17], [3.71, 8.77, 3.29], [5.79, 9.0, 1.55], [10.46, 8.0, 7.27], [7.3, 5.52, 2.61], [10.74, 3.12, 6.03], [4.25, 1.72, 2.74], [9.22, 7.13, 1.27], [0.94, 8.59, 2.35], [5.97, 0.62, 1.34], [9.02, 0.67, 3.17], [6.07, 4.87, 7.41], [0.1, 10.25, 4.26], [1.42, 2.72, 8.96], [2.5, 10.88, 2.17], [8.6, 7.12, 9.28], [8.26, 10.07, 8.98], [0.08, 6.01, 4.97], [1.89, 8.64, 5.7], [6.41, 7.39, 7.73], [9.38, 1.47, 9.49], [8.53, 9.87, 0.7], [7.94, 9.94, 6.25], [9.73, 3.61, 3.32], [4.21, 6.74, 9.53], [5.15, 9.53, 6.3], [8.49, 2.2, 1.15], [2.6, 8.5, 8.28], [2.5, 0.27, 7.32], [0.52, 7.34, 10.77], [0.73, 1.96, 3.74], [5.2, 5.13, 4.39], [2.76, 3.55, 3.57], [1.6, 5.95, 7.99], [5.27, 9.29, 9.63], [8.25, 8.7, 3.38], [2.42, 6.4, 3.83], [2.77, 8.45, 0.3]], "Sn": [[4.34, 6.92, 3.86], [1.73, 10.19, 0.45], [6.47, 6.08, 5.87], [1.94, 9.59, 3.96], [9.82, 6.19, 10.53], [2.1, 7.05, 9.55], [9.77, 10.63, 10.25], [10.23, 1.99, 2.19], [4.74, 8.0, 0.18], [4.71, 3.22, 4.05]], "Zr": [[7.45, 7.33, 2.03], [0.85, 4.26, 4.21], [8.21, 0.72, 7.45], [4.6, 8.33, 7.68], [0.68, 4.13, 7.68], [5.73, 2.88, 7.82], [4.69, 10.56, 2.81], [1.78, 6.72, 1.83], [8.03, 2.86, 10.2]]}}, "density": {"method": "The volume that VASP's r²SCAN+rVV10 gave after the learned potential's quench.", "known_error": "It was 4% from the measured density (root mean square) in 45 oxide glasses and dense films.", "g_per_cm3": 6.1}, "thermal_conductivity": {"method": "Calculated by the harmonic theory of Allen and Feldman, in r²SCAN+rVV10 without spin, by our plane-wave PAW DFT code. That relaxed the cell's atoms again at its volume, to 0.003 eV/Å, and found its force constants by perturbation theory, at 500 eV and Γ. They were interpolated to 4×4×4 wavevectors, with the long-ranged forces of the Born charges. A mode's diffusivity sums its couplings to the others by the heat flux, and we gave that sum's delta function a Gaussian's standard deviation of 1 meV, which is four spacings of the lower half of the modes. The modes have Bose–Einstein statistics, and the structure is frozen at every temperature. Anharmonicity, the long free paths of sound waves, any electrons' heat and a film's interfaces are left out.", "known_error": "It usually reads low, and it failed its check on films. For about 55 bulk oxide glasses at room temperature, it gave a median 0.8 of the measured value, and 0.65 to 1.1 for eight in ten. About a quarter of those were measured as diffusivities, which we multiplied by our own heat capacities. For 19 oxide and nitride films the median was 0.8 too, but that range was 0.5 to 1.6, and it predicted the changes between one laboratory's films no better than assuming none. In–Zn and In–Ga–Zn oxides read 0.45 to 0.75, and no oxide of Hf or Zr could be checked. Other temperatures are nearly unchecked, and the cold values can be much lower still, as Si₃N₄'s was at 100 K.", "at_300_k_w_per_m_k": 0.877, "along_x_y_and_z_at_300_k_w_per_m_k": [0.896, 0.923, 0.811], "by_temperature_w_per_m_k": {"100 K": 0.467, "150 K": 0.629, "200 K": 0.742, "250 K": 0.821, "300 K": 0.877, "400 K": 0.945, "500 K": 0.983, "600 K": 1.01}}, "dielectric_response": {"method": "Perturbation theory in r²SCAN+rVV10 by our DFT code, on a shifted 2×2×2 mesh, with the ions' part from the harmonic modes at Γ. One soft mode can dominate that part in a cell.", "known_error": "These weren't themselves checked against measurements. In 356 oxide cells both constants were a median 2% above those of a method in VASP, whose static constant erred by about 25% against measured oxides. That one was 1.6 to 1.8 times too high for five of nine films with much La or Zr, and only 0.4 to 0.6 of the four highest measured constants, those of Nb₂O₅, SrTa₂O₆, LaLuO₃ and a bismuth borate.", "electronic_dielectric_constant": 4.21, "static_dielectric_constant": 16.1, "mean_born_charges_e": {"Ga": 3.12, "In": 3.36, "O": -2.21, "Sn": 4.08, "Zr": 4.87}}, "notes_on_the_results": {"remarks": ["1 of the 6 melts showed Bragg peaks at first, and ended amorphous only when cooled again, faster."]}, "run_times": ["r²SCAN+rVV10 relaxation, perturbation theory with a field and Allen–Feldman sums in our DFT code (102 atoms): 621 s on 16 vCPUs (AMD EPYC)."]}